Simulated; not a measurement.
{"formula": "KLaFe(CN)6", "space_group": "P-31c", "property": "surface energy and band edges", "of": {"face": "(1 0 -1 1)", "termination": "half a plane of FeN2, with K at 0.49 Å beneath it as cut"}, "method": {"name": "r²SCAN on a slab, with HSE06 for the band edges that are marked so", "program": "dft", "known_error": "In our tests on ten faces, ionisation energies were on average 0.4 eV off in HSE06 and 0.8 in r²SCAN, and up to 1.1 and 1.7 too low (MgO), and seven faces' affinities 0.3 and 0.4 eV off on average, and up to 0.9 and 1.2; the surface energy is untested."}, "notes": ["The slab has no spin, so any moment that Fe would take up at the face is left out.", "The band edges are the crystal's own, and leave out the face's states in the gap.", "The cut leaves half of one plane on each side, and a face that ends in a whole plane can have very different values.", "The cut breaks 6.1 K–N (2.88 Å), 3.0 Fe–C (1.87 Å) and 2.0 La–N (2.52 Å) bonds per nm², for the two new faces together.", "The slab is bare and stoichiometric. A learned potential (PET-OMat) chose its cut and starting positions, from which r²SCAN relaxed it, with its middle held. A reconstruction may have been missed.", "The remaining notes are on the crystal's structure and ground state.", "The gap in r²SCAN is typically 20 to 30% too narrow, by our tests."], "caution": "Some of these results are doubtful; see the notes after them.", "values": {"surface_energy_J_per_m2": 0.72, "ionisation_energy_eV": 5.86, "electron_affinity_eV": 2.05, "ionisation_energy_hse06_eV": 6.61, "electron_affinity_hse06_eV": 1.46, "gap_at_face_eV": 1.1, "empty_surface_states_below_conduction_bottom_eV": 2.71, "tensile_surface_stress_averaged_over_directions_N_per_m": 0.2, "outer_atoms_move_out_from_slab_middle_A": {"Fe": -0.44, "N": -0.91}}, "structure": {"cell": {"a": 7.164, "c": 12.322}, "sites": [["K", "2c", "1/3", "2/3", 0.25], ["La", "2d", "2/3", "1/3", 0.25], ["Fe", "2b", 0, 0, 0], ["C", "12i", 0.0225, 0.2246, 0.5871], ["N", "12i", 0.038, 0.3666, 0.6411]], "relaxed_in": "r²SCAN", "starting_structure": "a measured one from the Crystallography Open Database", "slab": {"atoms": 180, "thickness_A": 16.6, "surface_cell": {"a": 14.25, "b": 14.33, "gamma": 104.6}}}, "ground_state": {"method": "r²SCAN", "program": "dft", "energy_above_hull_meV_per_atom": 131, "magnetic_order": "none"}, "notes_on_the_results": {"notes": ["Relaxing moves C atoms by up to 3.3 Å, so the values are of a face that has rearranged, and may no longer end as it was cut.", "The band edges in HSE06 rest on its gap for the crystal, of 5.15 eV. If this gap lies between the filled and the empty d levels of Fe, HSE06 may overstate it, since in pyrite it sets such levels over 1 eV farther apart than GW does (Zhang and Jiang, 2021, Front. Chem. 9, 747972).", "Another cut of this face, which the learned potential puts about as low or lower, wasn't calculated to the end or failed a check."]}, "run_times": {"this_property": ["The learned potential PET-OMat, first guess at the structure, which DFT may not use (30 atoms): 12 s on 4 vCPUs (AMD EPYC).", "The learned potential PET-OMat, screening and relaxations of candidate slabs, 4 runs: from 3.6 min (at most 128 atoms, 1 face) to 16 min (at most 128 atoms, 12 faces) on 16 vCPUs, summing to 35 min.", "r²SCAN relaxation in a fixed cell, 6 runs (cell with vacuum): from 34 s (60 atoms, 6 k-points, 7 steps) to 3.8 min (180 atoms, 4 k-points, 8 steps) on 16 vCPUs (AMD EPYC), summing to 11 min.", "r²SCAN single point, 12 runs: from 16 s (60 atoms, 20 k-points) to 4.2 min (90 atoms, 32 k-points, cell with vacuum) on 16 vCPUs (AMD EPYC), summing to 13 min.", "r²SCAN single point, 4 runs: from 24 s (30 atoms, 30 k-points) to 35 s (60 atoms, 2 k-points, cell with vacuum) on 4 vCPUs (AMD EPYC), summing to 1.9 min.", "r²SCAN single point with band energies, 3 runs (cell with vacuum): from 44 s (90 atoms, 6 k-points, bands at 17 k-points) to 3.5 min (180 atoms, 4 k-points, bands at 14 k-points) on 16 vCPUs, summing to 6.0 min.", "r²SCAN single point with band energies, 2 runs (30 atoms, bands at 1 k-point): 12 s (12 k-points) and 14 s (18 k-points) on 4 vCPUs (AMD EPYC).", "HSE06 single point with band energies (30 atoms, 12 k-points, bands at 1 k-point): 18 s on 16 vCPUs (AMD EPYC).", "HSE06 single point, 3 runs (cell with vacuum): from 42 s (60 atoms, 2 k-points) to 1.7 min (120 atoms, 1 k-point) on 16 vCPUs (AMD EPYC), summing to 4.1 min.", "Together these used 19 vCPU-hours.", "These runs were for 4 cuts of its faces together."]}}